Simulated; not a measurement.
{"formula": "Li2BeI4", "space_group": "I-42m", "property": "electric field gradients and quadrupole couplings", "method": {"name": "r²SCAN+rVV10", "program": "dft", "known_error": "In our tests on 74 crystals, 83 quadrupole couplings of various elements lay typically 10% from the measured ones, and within 25% four times in five, though small ones can be far off."}, "notes": ["The gradients are for atoms at rest. Vzz is the tensor's principal value of largest size. A coupling is the size of eQVzz/h, for the isotope's tabulated quadrupole moment Q (Stone, IAEA, INDC(NDS)-0833, 2021).", "Spin–orbit coupling is left out, which can move the gradients at and beside I. In our tests it moved some heavy elements' by next to nothing, and Bi's in Bi₂Se₃ by over half.", "The remaining notes are on the crystal's structure and ground state.", "The gap of a halide in r²SCAN+rVV10 is typically 25 to 35% too narrow, by our tests.", "With spin–orbit coupling a gap in r²SCAN+rVV10 is usually too narrow, so it needn't be nearer the real one than the gap without."], "values": {"sites": {"Li": {"Vzz_1e21_V_per_m2": 0.032, "asymmetry": 0.5, "isotope": "7Li", "quadrupole_coupling_size_MHz": 0.031, "highest_NQR_line_MHz": 0.016}, "Be": {"Vzz_1e21_V_per_m2": -0.012, "asymmetry": 0.0, "isotope": "9Be", "quadrupole_coupling_size_MHz": 0.015, "highest_NQR_line_MHz": 0.007}, "I": {"Vzz_1e21_V_per_m2": 24.3, "asymmetry": 0.55, "Vzz_axis": "towards a neighbouring Be", "isotope": "127I", "quadrupole_coupling_size_MHz": 404, "highest_NQR_line_MHz": 115}}}, "structure": {"cell": {"a": 6.641, "c": 10.681}, "sites": [["Li", "4c", 0, 0.5, 0], ["Be", "2a", 0, 0, 0], ["I", "8i", 0.2137, 0.2137, 0.13]], "relaxed_in": "r²SCAN+rVV10", "starting_structure": "a calculated one from the Alexandria database"}, "ground_state": {"method": "r²SCAN+rVV10", "program": "dft", "energy_above_hull_meV_per_atom": 25, "magnetic_order": "none"}, "notes_on_the_results": {"notes": ["By Löwdin's projections, I's p orbital along the axis of Vzz holds 1.61 electrons, and the two across it 1.88 each on average. These counts move charge from anions to cations, so they compare only between sites with like neighbours, and to about 0.03 electron. In our tests such counts followed large changes of a gradient, but not always those of about 10%."]}, "run_times": {"this_property": ["r²SCAN+rVV10 single point with electric field gradients (7 atoms, 200 k-points): 7 s on 4 vCPUs (AMD EPYC).", "r²SCAN+rVV10 single point (7 atoms, 200 k-points): 8 s on 4 vCPUs (AMD EPYC).", "Together these used 60 vCPU-seconds."]}}